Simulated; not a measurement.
{"formula": "CsK2UF8", "space_group": "I4/mmm", "property": "refractive index and optical absorption", "method": {"name": "r²SCAN+U by independent particles, moved to HSE06's gap, without excitons, local fields, phonons or spin–orbit coupling", "program": "dft", "known_error": "We have no test on magnets, and in our tests on 54 other crystals with direct gaps over 1.2 eV, it missed the refractive index measured below the gap by 3% on average."}, "notes": ["In a magnet one shift for all transitions is crude, and those within an ion's own shell, which colour many such crystals, are missing. With uranium, spin–orbit coupling could lower the edge by anything from almost nothing to about 1.2 eV, and no value from this spectrum is corrected for that. If p, d or f levels of uranium form a band edge, spin–orbit coupling mixes them, which can brighten a weak or forbidden transition, though not one that parity forbids. r²SCAN+U misplaces the f levels of uranium, so the transitions from or to them are unreliable.", "Spin–orbit coupling, which is left out, splits a partly filled f shell, and may change the gap and this spectrum markedly.", "The onsets share the error of HSE06's gap. We have no test on such magnets, and in our tests on four magnetic dioxides of actinides HSE06 missed the measured gap by 0.3 eV on average.", "Coordinates of k are in the reciprocal axes of the conventional cell.", "The remaining notes are on the crystal's structure and ground state.", "The ground state's moments on uranium are the spins alone, without the orbital moments that spin–orbit coupling brings. The real moments on uranium, and their order, may be quite different, or they may vanish.", "In our tests on UO₂, CeO₂ and CeF₃, the gap in r²SCAN+U was about 1 to 3 eV too narrow (against the measured gaps in Chen and Kaltsoyannis, J. Phys. Chem. C 126, 11426, 2022; Lukens et al., Chemical Science, 2023; and Itoh et al., Journal of Luminescence, 2009).", "With spin–orbit coupling a gap in r²SCAN+U is usually too narrow, so it needn't be nearer the real one than the gap without.", "r²SCAN+U can choose the wrong magnetic order, or give one to a crystal that really has none."], "caution": "The crystal's structure or ground state is in some doubt; see the notes after the results.", "structure": {"cell": {"a": 6.329, "c": 11.152}, "sites": [["Cs", "2a", 0, 0, 0], ["K", "4d", 0, 0.5, 0.25], ["U", "2b", 0, 0, 0.5], ["F", "16m", 0.2004, 0.2004, 0.3855]], "relaxed_in": "r²SCAN+U (U = 1 eV on uranium)", "starting_structure": "a calculated one, made by putting other elements into a structure from the Materials Project or the Crystallography Open Database and relaxing it with the learned potential PET-OMat"}, "values": {"refractive_index_at_long_wavelengths": 1.51, "electronic_permittivity": 2.27, "refractive_index_at_589_nm": 1.52, "refractive_index_at_589_nm_by_polarisation": {"across c": 1.52, "along c": 1.53}, "birefringence_at_long_wavelengths": 0.004, "birefringence_at_589_nm": 0.005, "abbe_number": 53, "onset_of_direct_absorption_at_1_per_μm_eV": 5.72, "onset_above_band_gap_eV": 2.31, "onset_of_direct_absorption_at_10_per_μm_eV": 5.79, "direct_absorption_at_589_nm_per_μm": 0, "efficiency_of_an_ideal_solar_cell_0.5_μm_thick_by_direct_absorption_percent": 0.0}, "ground_state": {"method": "r²SCAN+U", "program": "dft", "energy_above_hull_meV_per_atom": 10, "magnetic_order": "ferromagnetic", "kind_of_order_is_decided_in_this_method": false}, "notes_on_the_results": {"notes": ["Every transition is moved up by 1.71 eV, which makes the least direct gap 3.41 eV, as in HSE06. That is also its band gap.", "The transition across r²SCAN+U's least direct gap, at the zone-boundary point k = (0, 0, 1), is forbidden or nearly so: its Kane energy 2|p|²/m is under 0.01 eV. No transition at that point up to 3.0 eV higher has a mean Kane energy of 1 eV.", "Direct absorption that is under 1 per μm, but can still matter in a thick piece, begins at the least direct gap of 3.41 eV.", "Up to 10 eV, the mean ε₂, smoothed by 0.1 eV, has 5 peaks, of which the lowest in energy and the most prominent are 0.65 at 5.9 eV, 1.5 at 6.6 eV, 1.4 at 8.4 eV and 1.8 at 9.7 eV.", "The remaining notes are on the crystal's structure and ground state.", "The magnetic order is undecided, since the lowest states are too close to rank with confidence."]}, "run_times": {"this_property": ["HSE06 single point with band energies, 2 runs (12 atoms, 32 k-points, bands at 5 k-points, spin-polarised): 54 to 66 s each on 16 vCPUs (AMD EPYC).", "PBEsol+U single point, 2 runs (12 atoms, 16 k-points, spin-polarised): 7 to 12 s each on 4 vCPUs (Intel Xeon).", "PBEsol+U search for the lowest filling of the orbitals (12 atoms, 16 k-points, spin-polarised, light settings): 27 s on 4 vCPUs (Intel Xeon).", "r²SCAN+U single point with independent-particle optics, 2 runs (12 atoms, 6×6×6 k-mesh, spin-polarised): 70 s (1 k-point for the optics, 32 empty bands) and 15 min (57 empty bands, k·p interpolation between the k-points) on 4 vCPUs (Intel Xeon).", "Together these used 1.7 vCPU-hours."]}}